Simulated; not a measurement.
{"material": "amorphous SiO₂/largely crystalline HfO₂ with an oxide layer of 75% Li and 25% Sc", "family": "dipole layers between amorphous silica and largely crystalline hafnia", "design": {"dopant": "Li", "codopant": "Sc", "share": 25}, "added_cations_1e14_per_cm2": {"Li": 5.44, "Sc": 1.81}, "method": "Learned potentials made this structure. NEP89 quenched the two films, and PET-MAD relaxed them, and then, with every mass set to 25 u, melted the middle of the stack at 5000 K, held it at 3200 K for 4.5 ps, cooled it to 1400 K in 9 ps and then to 100 K, and relaxed it. r²SCAN at 500 eV (PAW, Γ point, dipole correction) then relaxed it for up to 12 steps, towards 0.12 eV/Å. Atoms tagged 0 stayed where the potentials put them, and those tagged 2 moved as one body. The undoped stacks' and crystalline oxides' values were calculated beforehand in the DFT code, with the same PAW files. A threshold shift is the vacuum step of a blank, which is the same stack with a layer of HfO₂, less this stack's.", "check_against_measurements": "This method missed its check: for six elements, differences between mean shifts were 0.32 V off, where 0.25 was allowed and predicting no change gives 0.44. That supports a large change's direction, and not its size. The other quantities are unchecked. No measured shift was compared for Li. Measured with Sc alone, in other stacks: −0.05 V for a whole film of its oxide, with fixed charge taken out (Adachi et al., ECS Transactions 11(4), 157, 2007).", "limits": "There is no silicon channel, gate metal or fixed charge, and the layer was put at the interface by hand. The potentials have no explicit long-range electrostatics. PET-MAD's energies favour large dipoles more than r²SCAN's do, so it probably exaggerates differences between layers. The slab's free faces can set its gap. The melt's height is fixed by an assumed volume for each oxide, which the added thickness mostly repeats.", "note": "This is one small glass. Its step scatters from glass to glass by 0.6 to 1.2 V, depending on the layer, so only the mean of many is a prediction. A state's shares are as the DFT code divides it among the atoms, and another division would give other shares.", "zero_of_the_shifts": "The blank only adds HfO₂ to HfO₂, which should shift nothing, yet its vacuum step lies 0.26 ± 0.05 V from that of the stack with no layer, for an unknown cause. So the zero of these shifts is unsure by about that much, and those from the blank were mostly more negative than the measured ones.", "threshold_shift_of_all_cells_V": {"mean": -0.676, "standard_error": 0.066, "cells": 127, "mean_from_the_stack_with_no_layer": -0.414}, "r2SCAN": {"vacuum_step_hafnia_less_silica_eV": -1.347, "slab_gap_eV": 4.229, "highest_filled_state_shares": {"O": 0.93, "Si": 0.03, "Hf": 0.01, "Li": 0.03, "Sc": 0.0}, "lowest_empty_state_shares": {"O": 0.39, "Si": 0.02, "Hf": 0.54, "Li": 0.01, "Sc": 0.05}, "threshold_shift_V": -0.334, "largest_force_left_eV_per_angstrom": 0.068, "dopants": {"Li": {"effective_coordination_number": 2.99, "oxygen_bond_angstrom": 1.937, "share_of_its_oxygens_on_Si": 0.75, "share_of_its_oxygens_on_Hf": 0.44}, "Sc": {"effective_coordination_number": 4.73, "oxygen_bond_angstrom": 2.07, "share_of_its_oxygens_on_Si": 0.8, "share_of_its_oxygens_on_Hf": 0.4}}, "Si_O_Si_bridges": 38, "oxygens_on_one_Si": 20, "O_O_bonds": 0}, "structure_from_the_learned_potentials": {"cell_angstrom": [10.5, 10.5, 28.0], "elements": "O O Si O O Si O Si Si O O O Si O O O O O O O O O O Si O O O O O Si Si O Si Si O O O O Si O O O O Si Si O Si Si Si O O Si Si O Si O O O Si O O O Si O Si O O Si O O O Si O O Hf O O O Hf O Hf O O O O O O Hf O O Hf O O O O O Hf O Hf O Hf O Hf O Hf Hf O Hf Hf Hf O Hf O O Hf O O Hf O Hf O Hf O O O O O O O O Hf Hf O Hf O O O O Hf O Hf O O O Li Li Sc Li O O Li O Sc O Li Li O O", "tags": "10111001000001111011110001100110010111100010001010000010110100100001101012122121121112211211112112221122221222212121212211221221111211122221121211111111111111", "positions_angstrom": [[8.351, 9.553, 11.258], [4.267, 9.809, 8.881], [2.374, 2.695, 10.537], [2.27, 1.115, 13.669], [1.124, 2.183, 11.472], [1.011, 0.326, 6.834], [6.202, 9.382, 6.961], [8.597, 2.358, 13.398], [4.406, 6.244, 7.303], [1.91, 1.123, 5.732], [3.037, 5.492, 7.693], [6.726, 3.792, 5.273], [10.164, 8.204, 6.721], [1.12, 6.803, 10.172], [8.339, 2.729, 11.828], [1.403, 3.704, 13.517], [10.115, 1.738, 13.545], [7.624, 4.59, 7.691], [2.196, 9.214, 10.519], [7.553, 1.085, 13.808], [1.822, 3.747, 9.402], [2.973, 1.238, 10.007], [8.337, 10.475, 7.951], [10.288, 6.881, 9.263], [7.386, 8.302, 9.0], [3.579, 3.358, 11.321], [6.74, 7.674, 11.603], [5.408, 3.419, 7.555], [9.9, 5.67, 8.257], [3.629, 0.161, 13.826], [6.86, 7.489, 13.255], [10.489, 1.35, 7.539], [3.357, 1.663, 6.259], [1.852, 7.774, 11.319], [8.288, 2.269, 6.619], [1.261, 6.176, 14.477], [3.124, 6.982, 11.847], [5.726, 6.498, 13.866], [7.915, 8.161, 10.536], [9.252, 4.658, 5.769], [2.946, 2.609, 7.54], [0.332, 9.541, 6.108], [4.713, 0.35, 12.62], [2.288, 4.052, 7.868], [7.985, 3.82, 6.301], [8.599, 2.178, 9.255], [7.531, 2.493, 10.439], [4.647, 9.438, 7.34], [2.786, 10.238, 9.421], [0.233, 6.815, 6.086], [1.908, 10.267, 8.058], [6.268, 4.406, 8.544], [8.918, 1.454, 7.858], [4.84, 5.424, 5.937], [9.626, 0.808, 18.099], [10.433, 8.205, 8.335], [3.192, 9.119, 14.028], [6.638, 3.808, 9.993], [7.622, 9.087, 7.615], [9.107, 7.073, 10.394], [4.16, 0.255, 6.487], [5.475, 5.844, 8.511], [1.147, 2.18, 13.096], [4.175, 7.852, 7.093], [10.364, 5.351, 6.724], [8.543, 8.26, 6.562], [1.026, 4.237, 6.867], [1.591, 4.635, 14.847], [3.14, 4.536, 15.259], [4.233, 2.712, 5.343], [6.474, 1.316, 10.742], [5.255, 3.833, 5.958], [0.389, 0.888, 19.111], [6.686, 0.798, 22.667], [7.134, 2.447, 18.6], [6.69, 4.298, 22.677], [1.435, 0.796, 22.667], [5.263, 9.438, 17.073], [2.731, 9.538, 22.298], [8.179, 6.698, 13.723], [6.877, 5.906, 18.47], [9.456, 2.546, 20.908], [2.958, 0.334, 18.429], [0.586, 3.966, 15.944], [8.202, 0.509, 18.864], [9.128, 7.798, 22.719], [6.734, 6.044, 20.715], [4.325, 4.432, 16.808], [8.129, 4.239, 18.726], [6.731, 9.548, 20.71], [1.401, 6.264, 18.648], [10.101, 8.282, 15.162], [0.179, 7.943, 19.005], [5.515, 7.788, 19.088], [6.736, 2.554, 20.713], [0.439, 4.448, 18.968], [9.745, 4.364, 17.33], [1.483, 6.042, 20.715], [2.733, 2.542, 22.301], [6.687, 7.799, 22.668], [6.788, 9.399, 18.527], [8.088, 5.605, 16.607], [7.983, 9.544, 22.293], [4.203, 9.54, 20.908], [0.069, 0.796, 21.193], [7.984, 2.544, 22.297], [4.516, 0.597, 15.202], [7.984, 6.045, 22.3], [2.732, 6.04, 22.302], [0.068, 7.795, 21.194], [3.876, 7.792, 22.725], [6.618, 0.005, 15.392], [3.881, 4.29, 22.727], [9.199, 2.247, 17.466], [5.317, 7.792, 21.197], [10.262, 10.002, 17.309], [4.206, 6.042, 20.914], [9.483, 8.096, 16.992], [1.435, 7.792, 22.67], [0.072, 4.295, 21.198], [5.633, 4.166, 18.801], [1.552, 9.502, 18.556], [9.128, 0.792, 22.718], [9.455, 9.546, 20.902], [3.044, 5.86, 17.627], [3.876, 0.787, 22.72], [1.486, 2.552, 20.714], [2.256, 8.527, 16.734], [3.577, 2.737, 17.531], [0.809, 8.199, 12.523], [4.033, 7.714, 17.579], [5.322, 4.294, 21.201], [10.492, 6.294, 17.181], [4.412, 0.994, 17.321], [5.616, 0.856, 19.049], [4.208, 2.545, 20.914], [1.482, 9.543, 20.711], [9.131, 4.293, 22.721], [5.317, 0.792, 21.195], [7.969, 7.707, 18.43], [7.121, 5.179, 14.901], [1.439, 4.295, 22.675], [5.486, 6.282, 16.997], [9.456, 6.045, 20.911], [2.184, 2.198, 18.968], [4.633, 1.778, 11.225], [6.671, 10.455, 12.164], [10.098, 9.546, 12.048], [7.794, 9.464, 16.59], [6.642, 9.036, 13.844], [4.09, 7.486, 13.289], [5.831, 3.944, 15.638], [1.506, 8.129, 14.685], [6.483, 1.5, 16.809], [10.018, 6.901, 13.621], [3.492, 5.181, 11.609], [2.788, 7.908, 19.122], [8.295, 3.683, 14.256]]}, "structure_after_r2SCAN": {"cell_angstrom": [10.5, 10.5, 28.0], "elements": "O O Si O O Si O Si Si O O O Si O O O O O O O O O O Si O O O O O Si Si O Si Si O O O O Si O O O O Si Si O Si Si Si O O Si Si O Si O O O Si O O O Si O Si O O Si O O O Si O O Hf O O O Hf O Hf O O O O O O Hf O O Hf O O O O O Hf O Hf O Hf O Hf O Hf Hf O Hf Hf Hf O Hf O O Hf O O Hf O Hf O Hf O O O O O O O O Hf Hf O Hf O O O O Hf O Hf O O O Li Li Sc Li O O Li O Sc O Li Li O O", "tags": "10111001000001111011110001100110010111100010001010000010110100100001101012122121121112211211112112221122221222212121212211221221111211122221121211111111111111", "positions_angstrom": [[8.417, 9.572, 11.199], [4.267, 9.809, 8.881], [2.365, 2.678, 10.5], [2.232, 1.093, 13.531], [1.071, 2.13, 11.352], [1.011, 0.326, 6.834], [6.202, 9.382, 6.961], [8.595, 2.352, 13.312], [4.406, 6.244, 7.303], [1.91, 1.123, 5.732], [3.037, 5.492, 7.693], [6.726, 3.792, 5.273], [10.164, 8.204, 6.721], [1.139, 6.777, 10.124], [8.35, 2.82, 11.775], [1.355, 3.686, 13.35], [10.093, 1.687, 13.445], [7.624, 4.59, 7.691], [2.217, 9.201, 10.479], [7.527, 1.097, 13.623], [1.823, 3.755, 9.394], [2.99, 1.242, 9.968], [8.337, 10.475, 7.951], [10.288, 6.881, 9.263], [7.386, 8.302, 9.0], [3.548, 3.322, 11.33], [6.695, 7.782, 11.493], [5.408, 3.419, 7.555], [9.9, 5.67, 8.257], [3.605, 0.17, 13.66], [6.834, 7.513, 13.123], [10.489, 1.35, 7.539], [3.357, 1.663, 6.259], [1.865, 7.761, 11.246], [8.288, 2.269, 6.619], [1.183, 6.17, 14.256], [3.113, 6.959, 11.804], [5.706, 6.508, 13.7], [7.958, 8.182, 10.5], [9.252, 4.658, 5.769], [2.946, 2.609, 7.54], [0.332, 9.541, 6.108], [4.692, 0.321, 12.458], [2.288, 4.052, 7.868], [7.985, 3.82, 6.301], [8.599, 2.178, 9.255], [7.532, 2.525, 10.415], [4.647, 9.438, 7.34], [2.793, 10.242, 9.405], [0.233, 6.815, 6.086], [1.908, 10.267, 8.058], [6.268, 4.406, 8.544], [8.918, 1.454, 7.858], [4.84, 5.424, 5.937], [9.618, 0.918, 17.799], [10.433, 8.205, 8.335], [3.196, 9.126, 13.878], [6.629, 3.836, 9.998], [7.622, 9.087, 7.615], [9.112, 7.057, 10.396], [4.16, 0.255, 6.487], [5.475, 5.844, 8.511], [1.107, 2.151, 12.97], [4.175, 7.852, 7.093], [10.364, 5.351, 6.724], [8.543, 8.26, 6.562], [1.026, 4.237, 6.867], [1.597, 4.66, 14.638], [3.177, 4.63, 14.954], [4.233, 2.712, 5.343], [6.487, 1.341, 10.694], [5.255, 3.833, 5.958], [0.382, 1.01, 18.813], [6.691, 0.926, 22.376], [7.14, 2.557, 18.317], [6.694, 4.426, 22.386], [1.44, 0.924, 22.376], [5.264, 9.553, 16.813], [2.735, 9.667, 22.007], [8.169, 6.71, 13.502], [6.873, 6.022, 18.197], [9.461, 2.674, 20.617], [2.945, 0.442, 18.152], [0.69, 3.986, 15.807], [8.208, 0.63, 18.594], [9.132, 7.926, 22.428], [6.739, 6.173, 20.424], [4.312, 4.55, 16.554], [8.123, 4.349, 18.438], [6.736, 9.676, 20.419], [1.395, 6.387, 18.358], [10.072, 8.351, 14.911], [0.167, 8.062, 18.714], [5.501, 7.915, 18.81], [6.74, 2.683, 20.422], [0.427, 4.572, 18.694], [9.745, 4.472, 17.06], [1.488, 6.17, 20.424], [2.738, 2.67, 22.01], [6.692, 7.927, 22.377], [6.786, 9.514, 18.272], [8.085, 5.739, 16.354], [7.987, 9.673, 22.002], [4.208, 9.669, 20.617], [0.074, 0.924, 20.902], [7.988, 2.672, 22.006], [4.466, 0.687, 15.0], [7.988, 6.173, 22.009], [2.736, 6.168, 22.012], [0.073, 7.923, 20.903], [3.881, 7.92, 22.434], [6.568, 0.058, 15.201], [3.886, 4.419, 22.436], [9.191, 2.355, 17.17], [5.322, 7.921, 20.906], [10.25, 10.111, 17.018], [4.21, 6.171, 20.623], [9.461, 8.195, 16.741], [1.439, 7.92, 22.379], [0.076, 4.424, 20.907], [5.615, 4.3, 18.538], [1.535, 9.622, 18.269], [9.132, 0.921, 22.427], [9.459, 9.674, 20.611], [3.035, 5.983, 17.339], [3.88, 0.915, 22.43], [1.49, 2.68, 20.423], [2.204, 8.602, 16.489], [3.552, 2.868, 17.28], [0.793, 8.224, 12.4], [4.029, 7.834, 17.318], [5.327, 4.423, 20.91], [10.486, 6.391, 16.902], [4.389, 1.131, 17.08], [5.61, 0.975, 18.776], [4.212, 2.673, 20.623], [1.486, 9.671, 20.42], [9.135, 4.421, 22.43], [5.321, 0.921, 20.904], [7.958, 7.81, 18.188], [7.141, 5.197, 14.692], [1.443, 4.423, 22.384], [5.478, 6.402, 16.734], [9.46, 6.173, 20.62], [2.106, 2.332, 18.636], [4.647, 1.791, 11.162], [6.648, 10.399, 12.017], [10.154, 9.654, 11.978], [7.794, 9.565, 16.368], [6.609, 9.042, 13.726], [4.126, 7.564, 13.153], [5.847, 4.002, 15.458], [1.478, 8.132, 14.481], [6.482, 1.585, 16.557], [10.006, 6.937, 13.36], [3.418, 5.117, 11.775], [2.781, 8.028, 18.852], [8.356, 3.66, 14.22]]}, "run_times": ["melt and quench of 2 cells with the learned potential PET-MAD, 64 runs (158 atoms): 2,094 to 6,253 s each on 4 vCPUs (AMD EPYC, Intel Xeon).", "r²SCAN relaxation, 127 runs (158 atoms): 86 to 1,004 s each on 16 vCPUs (AMD EPYC, Intel Xeon).", "HSE06 single point, 4 runs (158 atoms): 359 to 595 s each on 16 vCPUs (AMD EPYC, Intel Xeon)."]}